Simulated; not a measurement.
{"formula": "La4PdN2", "space_group": "Cmcm", "property": "magnetic ground state among collinear orders", "method": {"name": "r²SCAN", "program": "dft", "known_error": "On metals with no moment on V to Ni or in an f shell in our tests, it told rightly whether a magnet has a net moment or is an antiferromagnet in 4 of 7, gave moments to 7 of 18 that have no magnetic order, and made weak magnets' moments several times too large. Its competing phases and elements may have used any of our builds. Put on one zero, their energies agreed within 0.13 meV per atom in nine of ten, but about one magnetic run in fifty ended in another state."}, "notes": ["The moments are spins alone, and a site's is that within a sphere whose radius is about 0.4 of its atom's shortest bond.", "A label such as La2 counts that element's sites, in the structure's order."], "caution": "Some of these results are doubtful; see the notes after them.", "values": {"magnetic_order": "antiferromagnetic", "kind_of_order_is_decided_in_this_method": true, "net_moment_μB_per_formula_unit": 0.0, "site_moments_μB": {"La2": [0.07, -0.07], "La3": [0.12, -0.12], "Pd": [0.01, -0.01], "N": [0.01, -0.01]}, "list_of_orders": [{"order": "the ground state's order (spins opposed in none of the La3–La3 pairs at 3.49 Å, all of the La2–La3 pairs at 4.23 Å and none at 5.21 Å)", "energy_meV_per_magnetic_atom": -16.6}, {"order": "an opposed order", "energy_meV_per_magnetic_atom": -9.8}, {"order": "spins opposed in half of the La3–La3 pairs at 3.49 Å", "energy_meV_per_magnetic_atom": -9.1}, {"order": "parallel spins", "energy_meV_per_magnetic_atom": 0}]}, "structure": {"cell": {"a": 3.799, "b": 12.559, "c": 13.47}, "sites": [["La", "4a", 0, 0, 0], ["La", "4c", 0, 0.4329, 0.25], ["La", "8f", 0, 0.268, 0.6055], ["Pd", "4c", 0, 0.1097, 0.25], ["N", "8f", 0, 0.3674, 0.0611]], "relaxed_in": "r²SCAN", "starting_structure": "a calculated one from the Alexandria database"}, "ground_state": {"method": "r²SCAN", "program": "dft", "energy_above_hull_meV_per_atom": 77}, "notes_on_the_results": {"notes": ["By their coarse meshes of k-points, the list's energies can be several meV off.", "Spins are parallel out to 3.89 Å, and opposed in all of the La2–La3 pairs at 4.23 Å and in none at 5.22 Å. The pairs that N bridges at over 140° are La–N–La at 5.22 Å (169°), all parallel. Each spin is spread over several atoms or lies between them. The spin density's absolute value adds up to 1.91 μB per formula unit, and the moments within atomic spheres, without their signs, to 0.33. The state that counts as parallel spins has a net moment of 0.38 μB per formula unit, though part of that state's own spin density is opposed, so that its absolute value adds up to 0.79. DFT often gives a metal weak moments that the real one lacks, so this one's may not be real.", "This is the lowest state found from 18 collinear starts. The list's distances and energies, per magnetic atom, are from rougher runs with fewer k-points, on the structure relaxed from parallel spins. With the two compared states relaxed and with the full k-points, this state lies 18.0 meV per magnetic atom below parallel spins. Most of the moment lies outside the spheres of the atoms that count as magnetic, so these energies aren't couplings between those atoms' spins. The list leaves out the starts that lost their opposed spins, or that were compared only on other k-points, and some higher states. The atoms that count as magnetic here are 3/4 of the La."]}}